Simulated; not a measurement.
{"formula": "Dy3Ga5", "space_group": "Pnma", "property": "relaxed structure and formation energy", "method": {"name": "r²SCAN", "program": "our DFT code", "known_error": "On compounds of trivalent lanthanides with 4f in the core in our tests, it missed measured volumes by 1.5% and five formation enthalpies by 0.1 eV per atom on average. Its competing phases and elements may have used any of our builds. Put on one zero, their energies agreed within 0.13 meV per atom in nine of ten, but about one magnetic run in fifty ended in another state."}, "notes": ["A learned potential took the relaxation's first steps, and DFT finished it. No distortion of lower symmetry was looked for, except any that an order of spins or orbitals brings, so the crystal may be unstable against one.", "The hull is built from a list of measured and predicted phases of these elements, in the same method. Most of those were relaxed by a learned potential and then loosely by DFT, which in a few left the potential's cell as it was.", "The states at the Fermi level are averaged over about 0.1 eV.", "A label such as Dy1 counts that element's sites, in the structure's order.", "Dy is calculated as trivalent, with its 4f electrons held in the core, so their moment and levels are left out. Its PAW file is pslibrary's, regenerated with an added f projector that was set by agreement with VASP.", "Holding 4f in the core leaves false steps in formation energy from one lanthanide to the next. The energy above the hull mostly cancels these steps. A frozen 4f shell overstates the lanthanides' contraction."], "values": {"formation_energy_eV_per_atom": -0.746, "energy_above_hull_meV_per_atom": 19, "band_gap_eV": 0.0, "states_at_fermi_level_per_eV_per_atom": 0.46, "unenhanced_sommerfeld_coefficient_mJ_per_K2_per_mol_of_atoms": 1.07, "density_g_per_cm3": 8.34, "volume_Å3_per_atom": 20.82, "magnetic_order_without_4f_moments": "none", "dimensions_of_bonding": 3, "is_polar": false, "nearest_neighbours_Å": {"Ga–Ga": 2.6, "Dy–Ga": 2.84}, "neighbours": {"Dy1": "9 Ga at 2.84 to 3.28 Å", "Dy2": "10 Ga at 2.96 to 3.31 Å and 6 Dy at 3.65 to 3.87 Å", "Ga1": "4 Ga (2 at 2.62, 1 at 2.89 and 1 at 3.05 Å) and 6 Dy at 3.00 to 3.28 Å", "Ga2": "5 Ga at 2.60 to 3.05 Å and 5 Dy (1 at 2.84, 2 at 3.05 and 2 at 3.11 Å)", "Ga3": "3 Ga (1 at 2.60 and 2 at 2.62 Å) and 6 Dy at 2.96 to 3.31 Å", "Ga4": "4 Ga (2 at 2.62, 1 at 2.77 and 1 at 2.85 Å) and 6 Dy at 2.93 to 3.25 Å"}, "lowest_mixture_of_other_formulas": [{"formula": "DyGa2", "space_group": "P6/mmm", "share_of_atoms": 0.75, "formation_energy_eV_per_atom": -0.769, "structure_is_from": "the Materials Project"}, {"formula": "DyGa", "space_group": "Cmcm", "share_of_atoms": 0.25, "formation_energy_eV_per_atom": -0.751, "structure_is_from": "the Materials Project"}], "energy_above_that_mixture_meV_per_atom": 19}, "structure": {"cell": {"a": 11.382, "b": 9.594, "c": 6.101}, "sites": [["Dy", "4c", 0.0775, 0.25, 0.1505], ["Dy", "8d", 0.1487, 0.5115, 0.6107], ["Ga", "4c", 0.005, 0.25, 0.6297], ["Ga", "4c", 0.2526, 0.25, 0.8199], ["Ga", "4c", 0.3026, 0.25, 0.4043], ["Ga", "8d", 0.0893, 0.5545, 0.1278]], "relaxed_in": "r²SCAN", "before_relaxation": {"source": "a calculated one from the Materials Project", "space_group": "Pnma", "cell": {"a": 11.366, "b": 9.611, "c": 6.102}, "sites": [["Dy", "4c", 0.0777, 0.25, 0.151], ["Dy", "8d", 0.1485, 0.5114, 0.6106], ["Ga", "4c", 0.0056, 0.25, 0.6301], ["Ga", "4c", 0.2519, 0.25, 0.8199], ["Ga", "4c", 0.3036, 0.25, 0.4051], ["Ga", "8d", 0.0895, 0.5539, 0.1283]]}}, "notes_on_the_results": {"notes": ["The formation energy is relative to hcp Dy (taken without spin, though weak 5d moments would lower that metal by about 20 meV per atom in r²SCAN with 4f frozen) and α-Ga.", "An estimate puts this formula's other structure higher. It rests on a stored DFT result in VASP's r²SCAN, shifted by a fit to the scale of our DFT code's r²SCAN. Only the shift depends on a structure that a learned potential relaxed. The nearest is in space group Cmcm, and is estimated to lie about 10 meV per atom higher.", "The relaxed crystal is itself among the listed phases, one from the Materials Project, and the Materials Project or the COD lists a sample in its space group.", "No lower state came from starting with parallel or opposed spins."]}, "run_times": {"relaxation_and_ground_state": ["The learned potential PET-OMat, first guess at the structure, which DFT may not use (32 atoms): 12 s on 4 vCPUs (AMD EPYC).", "Our DFT code, r²SCAN single point (32 atoms, 16 k-points, spin-polarised): 59 s on 4 vCPUs (Intel Xeon).", "Our DFT code, r²SCAN single point, 14 runs: from 8 s (32 atoms, 54 k-points, light settings) to 77 s (64 atoms, 36 k-points, spin-polarised, light settings) on 16 vCPUs, summing to 6.5 min.", "Our DFT code, r²SCAN relaxation (32 atoms, 60 k-points, 5 steps): 20 s on 16 vCPUs (AMD EPYC).", "Our DFT code, r²SCAN single point with band energies (32 atoms, 72 k-points, bands at 87 k-points): 36 s on 16 vCPUs (AMD EPYC).", "Together these used 2.1 vCPU-hours."]}}